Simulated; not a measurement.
{"formula": "Sr2MgZn3Ga4", "space_group": "P-4m2", "property": "plasma frequency and Fermi velocity", "method": {"name": "r²SCAN", "program": "The DFT code and BoltzTraP2 26.3.1", "known_error": "In our tests on 28 metals, its plasma frequencies missed the measured ones by 13% in the median and were mostly too high, most of all in the magnets Fe and FeSn, at 1.7 and 2.6 times the measured."}, "notes": ["BoltzTraP2 interpolated the bands from 1632 irreducible k-points. The sums over the Fermi surface are at 300 K, without spin–orbit coupling. The plasma frequency is Drude's, unscreened. All electrons are taken to have one mean free path λ, which isn't calculated. Correlations that make electrons heavier are left out."], "structure": {"cell": {"a": 4.36, "c": 11.053}, "sites": [["Sr", "2g", 0, 0.5, 0.2571], ["Mg", "1a", 0, 0, 0], ["Zn", "1b", 0.5, 0.5, 0], ["Zn", "2g", 0, 0.5, 0.6306], ["Ga", "1c", 0.5, 0.5, 0.5], ["Ga", "1d", 0, 0, 0.5], ["Ga", "2g", 0, 0.5, 0.859]], "relaxed_in": "r²SCAN", "starting_structure": "a calculated one from the Alexandria database"}, "values": {"plasma_frequency_eV": 5.58, "rms_fermi_velocity_1e5_m_per_s": 8.07, "resistivity_times_mean_free_path_1e-16_ohm_m2": 13.3, "lowest_plasma_frequency_eV": 5.25, "highest_plasma_frequency_eV": 5.74, "resistivity_times_mean_free_path_along_best_axis_1e-16_ohm_m2": 12.3, "resistivity_times_mean_free_path_along_worst_axis_1e-16_ohm_m2": 15.9}, "ground_state": {"method": "r²SCAN", "program": "dft", "energy_above_hull_meV_per_atom": 39, "magnetic_order": "none"}, "notes_on_the_results": {"notes": ["The plasma frequency is 5.74 eV in the ab plane and 5.25 along c, with a root mean square of 5.58. On their own k-mesh, these sums have 0.38 states per eV and atom at the Fermi level.", "The resistivity times λ is 12.3 × 10⁻¹⁶ Ω m² in the ab plane and 15.9 along c, with a harmonic mean of 13.3."]}, "run_times": {"this_property": ["r²SCAN single point with band energies (10 atoms, 256 k-points, bands at 50 k-points): 30 s on 4 vCPUs (AMD EPYC).", "r²SCAN single point with band energies, 8 runs (10 atoms, 256 k-points): from 13 s (bands at 105 k-points) to 45 s (bands at 1,632 k-points) on 16 vCPUs (AMD EPYC), summing to 3.7 min.", "BoltzTraP2, band interpolation and Boltzmann transport, 5 runs (10 atoms, 6 bands): from 7 s (50 irreducible k-points) to 23 s (1,632 irreducible k-points) on 4 vCPUs (Intel Xeon), summing to 56 s.", "Together these used 65 vCPU-minutes."]}}